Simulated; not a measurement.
{"formula": "TiO2", "space_group": "I4_1/amd", "property": "point defect", "of": {"defect": "interstitial Zn"}, "method": {"name": "HSE06 supercell at one k-point, with the atoms relaxed from where r²SCAN left them after a search in PBEsol, and corrected for its size, with r²SCAN's changes of energy in a larger supercell of 144 atoms", "program": "VASP 6.6.1, with our DFT code for the band gap and the permittivities, and pydefect 0.10.1 for the correction", "known_error": "This sort of defect wasn't checked systematically, but donors' levels deeper than 0.1 eV were 0.3 eV from measured ones on average, and anion vacancies' 0.5 eV; those tests had no larger supercell and no relaxation in the hybrid. This method failed a later check on impurities of many sorts, though it would have passed without the cases in Ge. It missed 11 of 52 measured levels, and we allowed at most a fifth. With each missed one put at a band edge, it was off by 17% of the gap on average, and a guess of mid-gap by 24%. That leaves out 54 more, which it hadn't settled or hadn't been run for. Of the 33 in hosts other than Ge it missed 2, and was off by 9%, against that guess's 24%."}, "notes": ["Charges from +2 to 0 were calculated, in a supercell of 72 atoms whose images lie 9.6 Å apart. There, at one mean-value k-point, away from Γ, VASP relaxed eight defect structures with PBEsol, and then, with r²SCAN, the best at each charge that the defect held. A relaxation stops, often at its first step in the second functional, once it is predicted to gain under 4 meV more in the first or 8 meV in the second, and that gain is counted. One that runs out of steps may have up to 50 meV left. The size correction (after Kumagai and Oba) uses a static permittivity of 27 to 57 by axis.", "Only its likeliest places were calculated, so a lower one may have been missed. Only the nearest neighbours are listed, so longer bonds may be left out.", "A shallow level's depth isn't the hybrid's own, since the model takes its mass and permittivity from the study in r²SCAN. In such a compound of Ti, HSE06's gap may be too wide as well as too narrow, and the levels' depths err with it.", "The remaining notes are on the crystal's structure and ground state.", "The gap in r²SCAN is typically 20 to 30% too narrow, by our tests."], "caution": "Some of these results are doubtful; see the notes after them.", "structure": {"origin_choice": 2, "cell": {"a": 3.778, "c": 9.583}, "sites": [["Ti", "4a", 0, 0.75, 0.125], ["O", "8e", 0, 0.25, 0.0823]], "relaxed_in": "r²SCAN", "starting_structure": "a measured one from the Crystallography Open Database"}, "values": {"host_band_gap_eV": 3.68, "stable_charges": [2, 1, 0], "further_charges_may_be_stable": true, "transition_levels": [{"charges": "+2/+1", "above_valence_band_eV": 3.66, "below_conduction_band_eV": 0.02, "kind": "shallow donor"}, {"charges": "+1/0", "above_valence_band_eV": 3.68, "below_conduction_band_eV": 0.0, "kind": "shallow donor"}]}, "ground_state": {"method": "r²SCAN", "program": "our DFT code", "energy_above_hull_meV_per_atom": 0, "magnetic_order": "none"}, "notes_on_the_results": {"notes": ["VASP then relaxed the perfect cell and two of the defect's structures in HSE06, on the same lattice. The perfect cell's atoms moved by up to 0.01 Å, which gained 0.04 eV, and the defect's structures were given the same moves beforehand. The valence-band top is the perfect cell's highest level, moved by r²SCAN's step from its k-point to the true top. The gap of 3.68 eV is HSE06's by our DFT code on r²SCAN's structure, plus the 0.04 eV by which relaxing widened it at the cell's k-point.", "With r²SCAN, VASP also relaxed the states that are stable or nearly so in a larger supercell, of 144 atoms whose images lie 12.2 Å apart, and corrected them likewise. That changed their energies by −0.01 eV at +2. HSE06 wasn't run in that cell, and its energies at those charges are given the same changes.", "As the Fermi level rises through the gap, the defect's charge goes from +2 to +1, then 0. (+2/+1) is shallow: no deeper state of its electron was found, and a hydrogen-like model with a calculated band mass of 0.63 free-electron masses binds it by roughly 0.017 eV. (+1/0) is shallow: no deeper state of its electron was found, and a hydrogen-like model with a calculated band mass of 0.63 free-electron masses binds it by under 0.01 eV. No negative state was found to be stable in the gap.", "Counting from the valence-band top, the study from r²SCAN's energies, in HSE06's gap of 3.64 eV on r²SCAN's structure, has (+2/+1) shallow, about 0.017 eV from the conduction-band bottom by a hydrogen-like model; (+1/0) shallow, under 0.01 eV from the conduction-band bottom by a hydrogen-like model.", "At a charge of +2, it has 5 O at 1.96 to 2.17 Å.", "In HSE06 some of the charge is in a band at a charge of +1, so that state is left out.", "The defect's own relaxation in HSE06 gained 0.01 eV at +2.", "No run was made at a negative charge, since the search stops where PBEsol shows no level of the defect's own for more electrons, so such a state isn't ruled out.", "These further numbers aren't settled. A state at a charge of +1 isn't counted, since some of the charge is in a band. If it is counted, then by HSE06's own states, at +2 and +1, (+2/+1) lies 0.20 eV inside the conduction band. The energy of so spread an electron depends on the cell. At its one k-point, the perfect crystal's lowest empty level lies 0.39 eV above the conduction-band bottom, and the electron gains up to 0.16 eV by exchange with itself.", "The functionals r²SCAN, HSE06 and DD-RSH-CAM agree that this defect can turn positive (a donor level), and that it is stable at a charge of +2, +1 and 0. A level counts here however deep it is, and needn't dope the crystal. Further charges may be stable in each. Of the levels that can be compared, (+2/+1) differs most: r²SCAN, HSE06 and DD-RSH-CAM put it 99%, 99% and 86% of the way up their gaps, and differ by 13% of the gap. In r²SCAN and HSE06 it is taken as shallow, with a hydrogen-like model's depth. Levels that aren't settled in DD-RSH-CAM are left out of this comparison, and the functionals may differ more on those. These results aren't independent: each hybrid starts from r²SCAN's structures and spins and tries no other charge, and r²SCAN takes HSE06's band edges.", "Across a series of dopants between the atoms in this crystal, r²SCAN, HSE06 and DD-RSH-CAM mostly agree on the trend of the levels that all three give as values. Among 14 dopants, 55 pairs of those levels have the same charges and lie at least 5% of the gap apart in some functional, and all three put 48 of these pairs in the same order. That leaves out any level that one of them doesn't settle, on which they may agree less. On whether a dopant can turn positive, negative, both or neither anywhere in the gap, they agree for 9 of the 9 whose stable charges all three give."]}, "run_times": {"this_property": ["Our DFT code, r²SCAN single point (6 atoms, 147 k-points): 3 s on 4 vCPUs (AMD EPYC).", "Our DFT code, HSE06 single point with band energies (6 atoms, 147 k-points, bands at 5 k-points): 23 s on 16 vCPUs (AMD EPYC).", "Our DFT code, r²SCAN single point with band energies (6 atoms, 243 k-points, bands at 4 k-points): 7 s on 4 vCPUs (AMD EPYC).", "Our DFT code, r²SCAN DFPT Γ-point phonons, permittivity and Born charges with their ground state (6 atoms, 200 k-points, further k-points of its own for the field's response): 23 s on 4 vCPUs (Intel Xeon).", "pydefect, finite-size charge corrections, 11 runs: 2 to 4 s each on 4 vCPUs (AMD EPYC), summing to 30 s.", "Its runs, timed or not, include those on the perfect crystal, and the semilocal search for the defect's structures."]}}